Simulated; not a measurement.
{"formula": "CdCr2O4", "space_group": "Fd-3m", "property": "lattice thermal conductivity", "of": {"temperature_K": 300}, "method": {"name": "the phonons' Boltzmann equation with three-phonon, four-phonon and isotope scattering but none by spins, and wave-like tunnelling between branches, on forces from r²SCAN+U", "program": "The DFT code, phono3py 4.13 and FourPhonon 1.3, with our own scripts for the force constants", "known_error": "In our test of r²SCAN near 300 K on 44 crystals that are bonded in three dimensions, it lay typically 13% above single crystals' measured values and 50% above polycrystals', and one in ten was off by a factor of 2. None of those was a metal or a magnet, or held hydrogen."}, "notes": ["The conductivity is a mean over directions, for the perfect lattice as it is at 0 K, whether or not that survives to this temperature.", "The force constants were fitted to the forces in 44 randomly displaced supercells, with Born charges found by perturbation theory with PBEsol+U, on the crystal as relaxed in that, with a U of 2.8 eV on Cr.", "The forces are those of the ferromagnetic state that was calculated, at 0 K. Heat that the spins carry is left out, and so is their scattering of phonons. That scattering would lower the lattice's part, above all where the spins are disordered. In our test at 300 K, MnF₂, MnO and MnTe, and NiO and Fe₂O₃ with a U, came out at 0.7 to 1.4 times their measured conductivities, but Cr₂O₃ at 3.4 times.", "The strongest bonds set the cubic forces' share, which says little of a loosely held atom.", "The carriers' medians are weighted by the heat that each mode carries, and that of the free path needn't be the product of the other two. These medians follow whichever modes still carry the heat, so more scattering can raise them.", "Branches are counted from the lowest at each wavevector.", "The phonons' mesh has 729 wavevectors, and a listed mode's share of the heat is that of all its equivalent wavevectors together. The modes nearest Γ also stand for the longer waves that the mesh misses, so their shares, and those of the lowest frequencies, depend on the mesh.", "Tunnelling between branches is in the conductivity, and is left out of the shares of the heat and of the medians.", "The crystal is taken as perfectly ordered, and any mixing of its elements on one kind of site, as in a solid solution, would usually lower the conductivity, and greatly if their masses differ widely.", "The heat capacity and the diffusivity too are the vibrations' alone.", "Wavevectors q are in the reciprocal axes of the conventional cell.", "The remaining notes are on the crystal's structure and ground state.", "In our tests on oxides, the gap in r²SCAN with a U missed measured ones by 0.5 eV on average, and was about as often too wide as too narrow.", "r²SCAN+U can choose the wrong magnetic order, or give one to a crystal that really has none."], "structure": {"origin_choice": 2, "cell": {"a": 8.625}, "sites": [["Cd", "8a", 0.125, 0.125, 0.125], ["Cr", "16d", 0.5, 0.5, 0.5], ["O", "32e", 0.2685, 0.2685, 0.2685]], "relaxed_in": "r²SCAN+U (U = 1 eV on Cr)", "starting_structure": "a measured one from the Crystallography Open Database"}, "values": {"conductivity_W_per_m_K": 21, "isotopically_pure_conductivity_W_per_m_K": 22, "conductivity_in_100_nm_grains_W_per_m_K": 12, "frequency_below_which_heat_is_carried_in_100_nm_grains_cm-1": {"50%": 178, "90%": 310}, "percent_of_heat_by_the_lowest_three_branches_in_100_nm_grains": 44, "lattice_thermal_diffusivity_mm2_per_s": 7.9, "isochoric_heat_capacity_MJ_per_m3_K": 2.68, "heat_carriers": {"median_free_path_nm": 79, "median_speed_km_per_s": 3.0, "median_lifetime_ps": 24, "percent_of_heat_capacity_that_carries_half_the_heat": 1.4}, "frequency_below_which_heat_is_carried_cm-1": {"50%": 77, "90%": 275}, "percent_of_heat_by_frequency_cm-1": {"0 to 50": 22, "50 to 100": 43, "100 to 150": 3, "150 to 200": 6, "200 to 250": 11, "250 to 300": 8, "300 to 350": 3, "over 350": 3}, "percent_of_heat_by_branch": {"1": 22, "2": 24, "3": 21, "4": 1, "5": 0, "6": 1, "7 to 42": 32}, "modes_that_carry_the_most_heat": [{"branch": 3, "at": "q = (1/9, 1/9, 1/9)", "equivalent_wavevectors": 8, "frequency_cm-1": 52, "speed_km_per_s": 6.8, "lifetime_ps": 77, "percent_of_heat": 8.8}, {"branch": 3, "at": "q = (2/9, 0, 0)", "equivalent_wavevectors": 6, "frequency_cm-1": 54, "speed_km_per_s": 6.1, "lifetime_ps": 76, "percent_of_heat": 5.0}, {"branch": 2, "at": "q = (1/9, 1/9, 1/9)", "equivalent_wavevectors": 8, "frequency_cm-1": 22, "speed_km_per_s": 2.9, "lifetime_ps": 180, "percent_of_heat": 3.8}, {"branch": 1, "at": "q = (1/9, 1/9, 1/9)", "equivalent_wavevectors": 8, "frequency_cm-1": 22, "speed_km_per_s": 2.9, "lifetime_ps": 180, "percent_of_heat": 3.8}, {"branch": 1, "at": "q = (1/3, 1/9, 1/9)", "equivalent_wavevectors": 24, "frequency_cm-1": 45, "speed_km_per_s": 3.5, "lifetime_ps": 41, "percent_of_heat": 2.7}, {"branch": 3, "at": "q = (1/3, 1/9, 1/9)", "equivalent_wavevectors": 24, "frequency_cm-1": 90, "speed_km_per_s": 5.3, "lifetime_ps": 18, "percent_of_heat": 2.6}, {"branch": 2, "at": "q = (1/3, 1/3, 1/9)", "equivalent_wavevectors": 24, "frequency_cm-1": 64, "speed_km_per_s": 3.3, "lifetime_ps": 43, "percent_of_heat": 2.3}, {"branch": 3, "at": "q = (2/9, 2/9, 0)", "equivalent_wavevectors": 12, "frequency_cm-1": 80, "speed_km_per_s": 5.7, "lifetime_ps": 24, "percent_of_heat": 2.2}], "heat_capacity_weighted_anharmonic_linewidth_percent_of_frequency": 0.67, "cubic_forces_at_classical_thermal_displacements_percent_of_harmonic": 14, "four_phonon_percent_of_heat_carrying_phonons_scattering": 3, "tunnelling_percent_of_conductivity": 3}, "ground_state": {"method": "r²SCAN+U", "program": "dft", "energy_above_hull_meV_per_atom": 0, "magnetic_order": "ferromagnetic"}, "notes_on_the_results": {"notes": ["The conductivity would be 4% higher without four-phonon scattering, and unchanged in the relaxation-time approximation.", "Our own correction for the longest sound waves, which phono3py's mesh samples poorly, gives 12% of the conductivity.", "The grains' walls are taken to scatter every phonon. The conductivity in grains includes 0.58 W/(m K) of tunnelling, which was calculated again with the walls' scattering added to the modes' widths.", "Tunnelling isn't calculated again for the mean values without four-phonon scattering and with one isotope of each element, but is held at 0.73 W/(m K).", "By the fitted force constants, the lowest optical mode at Γ is 132 cm⁻¹, with 97% of its kinetic energy on Cd; and the lowest mode of the waves that double the cell, at L, is 78 cm⁻¹, moving the atoms mostly across the wavevector, with 50% of its kinetic energy on Cd, 31% on Cr and 20% on O. A mode can be low because its atoms are heavy, so these shares needn't show which atom is held most loosely.", "A separate calculation of its harmonic spectrum, by frozen waves, found no imaginary mode at its own wavevectors."]}, "run_times": {"this_property": ["Drawing of randomly displaced supercells: 1 s on 4 vCPUs (AMD EPYC).", "r²SCAN+U single point, 48 runs (spin-polarised): from 8 s (56 atoms, 4 k-points) to 28 s (70 atoms, 2×2×2 k-mesh) on 16 vCPUs (AMD EPYC), summing to 13 min.", "PBEsol+U single point, 2 runs (14 atoms, spin-polarised): 6 s (4×4×4 k-mesh) and 10 s (6×6×6 k-mesh) on 4 vCPUs (AMD EPYC).", "PBEsol+U relaxation (14 atoms, 4×4×4 k-mesh, spin-polarised, 5 steps): 12 s on 4 vCPUs (AMD EPYC).", "PBEsol+U single point with band energies, 3 runs (14 atoms, 6×6×6 k-mesh, spin-polarised): from 12 s (bands at 18 k-points) to 16 s (bands at 33 k-points) on 4 vCPUs (AMD EPYC), summing to 43 s.", "PBEsol+U DFPT permittivity and Born charges with their ground state (14 atoms, 5×5×5 k-mesh, further k-points of its own for the field's response, spin-polarised): 20 s on 16 vCPUs (AMD EPYC).", "phono3py and FourPhonon, phonon Boltzmann transport with three-phonon scattering and randomly sampled four-phonon processes, after a fit of force constants to given forces (14 atoms, 729 three-phonon q-points): 2.0 min on 16 vCPUs (AMD EPYC).", "Together these used 4.1 vCPU-hours."]}}